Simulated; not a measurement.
{"material": "amorphous Al₅₀Ca₅₀ oxide", "family": "silicate glasses and oxynitrides", "design": {"base": "Al", "second": "Ca", "second_percent": 50, "third": null, "third_percent": 0, "fourth": null, "fourth_percent": 0, "nitrogen": 0}, "nominal_atomic_percent": {"Al": 22.22, "Ca": 22.22, "O": 55.56}, "method": "One cell of this glass, which learned potentials quenched from the melt and DFT then relaxed. One cell's values scatter about the glass's. Springs kept the hot anions from pairing. So fast a quench leaves more disorder than a real glass has, and the composition may really crystallise or unmix. VASP then calculated the cells in r²SCAN+rVV10 at one k-point, without spin. A cell counts as relaxed if no force is over 0.15 eV/Å. A learned potential proposes how the ions follow a strain or a field, and directions in which it slides are pinned. That can leave one cell's modulus a fifth too high. The moduli are Voigt's averages, an upper bound. Neighbours are counted within 1.32 times the cation's usual distance to its three nearest anions, and their means are over the cations. The mean bond length averages each kind of bond's median. The formation energy is from the elements' crystals and molecules, whose runs had their own cutoff and k-meshes, with no correction. The electrons' responses are plain r²SCAN's. The spectrum is of independent electrons on a finer mesh, with the empty bands raised by HSE06's shift. Tauc's line is fitted where α is 30,000 to 200,000 per cm, and no gap is given where it ends well below the cells' lowest transitions. The index is at 633 nm, from ε∞ in a finite field, with that spectrum's dispersion.", "check_against_measurements": {"summary": "Against measurements on dense films and bulk glasses of oxides and oxynitrides, this method's mean error, and its root-mean-square error in a change, were: density 1% low and 5% (45 cases); Young's modulus 18% low and 21% (29 cases); index 1% high and 3% (34 cases); dielectric constant κ 3% low and 37% (76 cases); Tauc gap 13% low and 23% (31 cases, and 1 with no value). Over amorphous materials of all sorts, they were 1% high and 2% for 50 bond lengths, and 1% high and 13% for 53 coordination numbers. No formation energy or thermal conductivity was compared.", "properties": {"density": {"bar": "met", "least_change_taken_as_resolved": "12%"}, "Young's modulus": {"bar": "missed, with an error in a change of 21% (23% among films), against a bar of 11% and 64% for predicting no change", "least_change_taken_as_resolved": "26%"}, "refractive index": {"bar": "missed, with an error in a change of 4.1% among films, against a bar of 3.5% and 19% for predicting no change", "least_change_taken_as_resolved": "7%"}, "dielectric constant κ": {"bar": "missed, with an error in a change of 37% (45% among films), against a bar of 15% and 90% for predicting no change", "least_change_taken_as_resolved": "45%"}, "Tauc gap": {"bar": "missed, with an error in a change of 23%, against a bar of 9% and 39% for predicting no change", "least_change_taken_as_resolved": "26%"}, "mean bond length": {"bar": "missed, with an error in a change of 2.7% among films, against a bar of 2% and 22% for predicting no change", "least_change_taken_as_resolved": "4%"}, "mean coordination number": {"bar": "missed, with an error in a change of 13% (15% among films), against a bar of 10% and 69% for predicting no change", "least_change_taken_as_resolved": "17%"}}}, "atoms_in_the_cell": {"Al": 22, "Ca": 22, "O": 55}, "density_g_per_cm3": 3.0, "youngs_modulus_gpa": 85.68, "mean_coordination": 5.0, "mean_bond_length_angstrom": 2.141, "formation_energy_ev_per_atom": -3.275, "static_dielectric_constant": 10.606, "refractive_index": 1.723, "tauc_gap_ev": 5.268, "bulk_modulus_gpa": 80.853, "shear_modulus_gpa": 32.372, "electronic_dielectric_constant": 2.909, "hse06_gap_between_levels_at_gamma_ev": 5.127, "failures": [], "structure_from_the_learned_potential": {"cubic_cell_side_angstrom": 10.934, "positions_angstrom": {"Al": [[2.725, 5.599, 5.736], [10.729, 4.139, 5.093], [6.99, 0.686, 8.358], [7.493, 9.621, 3.314], [4.44, 8.791, 8.873], [8.431, 7.069, 2.777], [2.289, 1.539, 2.137], [6.676, 3.21, 10.118], [6.482, 0.873, 5.48], [10.65, 2.577, 10.334], [3.302, 7.744, 3.778], [1.291, 1.234, 5.341], [8.746, 3.966, 1.607], [0.68, 4.149, 2.078], [3.866, 0.664, 7.554], [7.924, 5.939, 10.564], [8.169, 5.928, 7.018], [0.768, 0.391, 10.769], [0.234, 8.862, 9.005], [9.744, 8.163, 0.549], [0.536, 7.108, 2.721], [2.277, 6.469, 8.591]], "Ca": [[5.944, 8.692, 0.88], [9.305, 9.835, 5.88], [7.28, 4.239, 4.571], [5.646, 6.175, 8.845], [2.475, 8.252, 0.271], [8.006, 0.458, 0.58], [5.96, 8.098, 5.696], [4.45, 10.604, 3.45], [9.436, 1.611, 3.846], [5.283, 3.349, 7.455], [5.489, 6.038, 2.395], [7.957, 8.821, 8.494], [1.749, 2.963, 7.869], [3.716, 3.274, 4.214], [9.115, 2.444, 7.279], [0.277, 9.903, 3.078], [10.793, 5.394, 9.884], [2.107, 9.329, 6.289], [5.997, 2.066, 2.394], [10.779, 7.036, 5.841], [4.632, 0.564, 10.585], [3.242, 3.466, 10.539]], "O": [[0.029, 8.886, 7.278], [5.855, 8.244, 7.989], [3.679, 7.215, 9.261], [8.201, 6.081, 8.81], [5.296, 4.149, 9.605], [3.917, 8.97, 4.871], [6.979, 7.803, 3.534], [9.656, 8.923, 9.936], [8.403, 8.536, 1.635], [0.331, 8.329, 1.42], [6.432, 6.671, 0.095], [3.834, 1.896, 8.799], [6.776, 10.551, 9.709], [0.358, 10.739, 5.146], [3.615, 9.922, 7.864], [6.262, 1.937, 0.232], [3.996, 7.939, 2.166], [0.147, 2.546, 5.82], [1.29, 9.946, 9.895], [7.781, 2.099, 5.347], [9.961, 7.157, 3.629], [8.051, 5.348, 2.565], [3.763, 6.168, 4.421], [5.515, 4.066, 3.217], [5.645, 0.855, 7.11], [10.012, 0.986, 10.654], [1.537, 7.999, 3.894], [2.233, 6.855, 6.877], [4.325, 9.358, 10.523], [3.384, 4.093, 6.369], [9.073, 10.366, 3.537], [2.181, 1.488, 3.88], [5.164, 1.499, 4.519], [6.6, 5.227, 6.632], [1.143, 0.352, 1.553], [7.259, 2.426, 8.633], [1.409, 1.993, 10.242], [10.423, 3.752, 0.758], [8.25, 2.415, 2.213], [1.167, 5.778, 1.867], [0.947, 7.292, 9.414], [10.439, 3.384, 8.826], [9.407, 6.45, 0.393], [7.899, 4.205, 0.008], [8.458, 7.584, 6.458], [2.059, 4.826, 9.165], [6.445, 10.495, 2.189], [10.449, 3.755, 3.386], [6.82, 10.144, 4.949], [9.381, 4.877, 6.068], [3.904, 1.124, 1.695], [2.472, 1.05, 6.584], [1.112, 5.224, 5.122], [8.343, 0.113, 7.43], [2.149, 3.259, 1.837]]}}, "structure_relaxed_by_dft": {"cubic_cell_side_angstrom": 10.924, "positions_angstrom": {"Al": [[2.729, 5.593, 5.734], [10.72, 4.137, 5.092], [6.991, 0.684, 8.357], [7.502, 9.604, 3.29], [4.438, 8.786, 8.865], [8.414, 7.05, 2.769], [2.282, 1.538, 2.127], [6.68, 3.211, 10.108], [6.48, 0.863, 5.475], [10.641, 2.577, 10.323], [3.302, 7.742, 3.778], [1.285, 1.235, 5.34], [8.74, 3.954, 1.608], [0.682, 4.151, 2.079], [3.868, 0.666, 7.543], [7.912, 5.934, 10.557], [8.157, 5.92, 7.007], [0.769, 0.389, 10.747], [0.225, 8.848, 8.998], [9.727, 8.169, 0.559], [0.531, 7.112, 2.721], [2.277, 6.46, 8.59]], "Ca": [[5.933, 8.688, 0.877], [9.294, 9.828, 5.862], [7.262, 4.225, 4.564], [5.643, 6.172, 8.829], [2.474, 8.255, 0.267], [8.002, 0.463, 0.596], [5.963, 8.1, 5.691], [4.45, 10.587, 3.44], [9.434, 1.611, 3.845], [5.279, 3.344, 7.447], [5.462, 6.023, 2.388], [7.954, 8.819, 8.484], [1.752, 2.957, 7.881], [3.712, 3.255, 4.213], [9.11, 2.44, 7.275], [0.3, 9.91, 3.085], [10.786, 5.389, 9.891], [2.099, 9.327, 6.286], [5.994, 2.05, 2.391], [10.758, 7.028, 5.842], [4.632, 0.562, 10.573], [3.27, 3.459, 10.533]], "O": [[0.014, 8.864, 7.27], [5.854, 8.239, 7.981], [3.679, 7.21, 9.257], [8.18, 6.081, 8.8], [5.303, 4.153, 9.599], [3.918, 8.967, 4.872], [6.966, 7.789, 3.53], [9.642, 8.919, 9.933], [8.379, 8.538, 1.643], [0.325, 8.34, 1.425], [6.417, 6.664, 0.099], [3.84, 1.898, 8.788], [6.766, 10.54, 9.71], [0.359, 10.723, 5.155], [3.61, 9.917, 7.857], [6.254, 1.939, 0.229], [3.986, 7.941, 2.162], [0.138, 2.541, 5.811], [1.289, 9.935, 9.87], [7.778, 2.09, 5.344], [9.944, 7.149, 3.624], [8.037, 5.329, 2.561], [3.768, 6.169, 4.42], [5.5, 4.051, 3.207], [5.65, 0.848, 7.105], [9.999, 0.985, 10.638], [1.537, 7.995, 3.895], [2.234, 6.848, 6.874], [4.32, 9.352, 10.515], [3.388, 4.09, 6.368], [9.076, 10.367, 3.516], [2.164, 1.481, 3.87], [5.16, 1.489, 4.516], [6.59, 5.211, 6.62], [1.141, 0.35, 1.541], [7.257, 2.426, 8.624], [1.41, 1.994, 10.228], [10.415, 3.747, 0.763], [8.243, 2.4, 2.208], [1.155, 5.783, 1.859], [0.944, 7.28, 9.411], [10.428, 3.392, 8.817], [9.389, 6.455, 0.402], [7.904, 4.2, 0.007], [8.44, 7.576, 6.445], [2.065, 4.82, 9.168], [6.433, 10.492, 2.188], [10.437, 3.757, 3.383], [6.835, 10.129, 4.939], [9.375, 4.874, 6.065], [3.899, 1.121, 1.693], [2.473, 1.059, 6.578], [1.119, 5.216, 5.115], [8.344, 0.109, 7.43], [2.153, 3.261, 1.834]]}}, "run_times": ["melt and quench on the learned potential PET-MAD-S 1.6 (with VASP's single points, to correct its pressure), 6 runs (99 atoms): 4,190 to 4,782 s each on 4 vCPUs (AMD EPYC, Intel Xeon).", "r²SCAN+rVV10 relaxation in VASP, 6 runs (99 atoms): 331 to 634 s each on 16 vCPUs (AMD EPYC, Intel Xeon).", "r²SCAN response to a field in VASP, 4 runs (99 atoms): 925 to 1,681 s each on 16 vCPUs (AMD EPYC, Intel Xeon).", "r²SCAN+rVV10 force constants in VASP, 4 runs (99 atoms): 485 to 821 s each on 16 vCPUs (AMD EPYC, Intel Xeon).", "r²SCAN+rVV10 elastic constants in VASP, 6 runs (99 atoms): 1,034 to 1,392 s each on 16 vCPUs (AMD EPYC, Intel Xeon).", "HSE06 levels in VASP, 4 runs (99 atoms): 122 to 273 s each on 16 vCPUs (AMD EPYC, Intel Xeon).", "r²SCAN optical spectrum in VASP, 4 runs (99 atoms): 577 to 726 s each on 16 vCPUs (AMD EPYC, Intel Xeon)."]}